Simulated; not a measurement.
{"formula": "SrZnF4", "space_group": "I4_1/a", "property": "point defect", "of": {"defect": "Y on Sr's site"}, "method": {"name": "r²SCAN supercell at one k-point, searched from several starting structures in PBEsol, corrected for its size, and set against HSE06's band edges", "program": "VASP 6.6.1, with our DFT code for the band edges and the permittivity, and pydefect 0.10.1 for the correction"}, "notes": ["Charges from +1 to −1 were calculated, in a supercell of 60 atoms whose images lie 10.4 Å apart. There, at one mean-value k-point, away from Γ, VASP relaxed eleven defect structures with PBEsol, and then, with r²SCAN, the best at each charge that the defect held. A relaxation stops, often at its first step in the second functional, once it is predicted to gain under 4 meV more in the first or 8 meV in the second, and that gain is counted. One that runs out of steps may have up to 50 meV left. The size correction (after Kumagai and Oba) uses a static permittivity of 8.0 to 11.6 by axis.", "The remaining notes are on the crystal's structure and ground state.", "The gap of a halide in r²SCAN is typically 25 to 35% too narrow, by our tests."], "caution": "Some of these results are doubtful; see the notes after them.", "values": {"host_band_gap_eV": 7.6, "stable_charges": [1, 0, -1], "transition_levels": [{"charges": "+1/0", "above_valence_band_eV": 6.33, "below_conduction_band_eV": 1.27, "kind": "electron localised at the defect"}, {"charges": "0/-1", "above_valence_band_eV": null, "below_conduction_band_eV": null}], "formation_energy_with_fermi_level_at_valence_band_top_eV": {"+1": -4.93, "0": 1.4, "-1": 7.98}, "formation_energy_with_fermi_level_in_mid_gap_eV": -1.13, "growth_for_these_energies": {"favours_the_defect": "most", "chemical_potentials_from_elements_at_0_K_eV": {"Y": -6.48, "Sr": -4.95}, "in_equilibrium_with": ["the phases into which the crystal would decompose, in its place", "elemental Zn", "solid SrF₂ from the Materials Project", "solid ZnF₂ from the Materials Project", "solid Sr₄Y₃F₁₇ (structure by analogy)"]}, "unpaired_electrons": {"+1": 0, "0": 1, "-1": 0}, "capture_of_a_carrier": {"charge_before": 0, "captures": "hole", "zero_phonon_line_eV": 6.33, "relaxation_energy_eV": 2.62, "mean_phonon_energy_meV": 36, "huang_rhys_factor": 73.4, "classical_barrier_to_nonradiative_capture_eV": 1.32, "emission_peak_if_radiative_eV": 3.71, "emission_width_at_300_K_eV": 0.93}}, "structure": {"origin_choice": 2, "cell": {"a": 5.445, "c": 11.635}, "sites": [["Sr", "4a", 0, 0.25, 0.125], ["Zn", "4b", 0, 0.25, 0.625], ["F", "16f", 0.1638, -0.0036, 0.7103]], "relaxed_in": "r²SCAN", "starting_structure": "a measured one from the Crystallography Open Database"}, "ground_state": {"method": "r²SCAN", "program": "our DFT code", "energy_above_hull_meV_per_atom": 17, "magnetic_order": "none"}, "notes_on_the_results": {"notes": ["Aligned by the mean electrostatic potential, HSE06's valence-band top lies 1.23 eV below r²SCAN's, and its conduction-band bottom 0.48 eV above r²SCAN's, whose gap is 5.89 eV with the supercell's settings. Unless it is said below, a deep level stays put while those edges move, so its depth changes by that edge's shift.", "At the level (+1/0) the electron is localised on a single Zn (one with 4 F neighbours). Its energy is taken from the orbital that it fills, in the distorted cell with that orbital empty, since r²SCAN would spread it out, and moves with the conduction-band bottom from r²SCAN to HSE06. The level (0/−1) isn't settled, since if the localised electron comes out too deep, it comes out too near the conduction band. The crossing (+1/−1) doesn't depend on that, and lies 6.46 eV above the valence-band top.", "At a charge of +1, it has 8 F at 2.26 to 2.32 Å, where Sr had 8 F at 2.48 to 2.50 Å. At a charge of −1, it has 8 F at 2.20 to 2.38 Å, where Sr had 8 F at 2.48 to 2.50 Å, and one Zn atom has moved 1.4 Å off its site. At a charge of 0 the defect has the localised electron. 58% of its orbital is on one Zn, with 24% in all on three F nearby. The Zn's 4 bonds to F, of 1.91 to 1.97 Å, lengthen by between 0.10 and 0.45 Å. The Zn moves 0.23 Å relative to those neighbours.", "These energies put the crystal 17 meV per atom above its competing phases of other formulas, which is within the functional's error, so it is taken as level with them, which narrows the chemical potentials' range or fixes them.", "At a charge of 0 the defect can capture a hole from the valence-band top, which frees 6.33 eV. The atoms then move, by 6.6 amu^½ Å in mass-weighted distance, and give 2.62 eV to phonons, so the emission peaks at 3.71 eV. Of that relaxation, 0.62 eV is the correction for the cell's size, mostly for the ions' polarisation beyond it. The motion and its forces are only those within the cell. By the forces that set off that motion, the phonons' mean energy is 36 meV, and so the Huang–Rhys factor is 73. That makes the band 0.72 eV wide at half its height in the cold, and 0.93 eV at 300 K. The two states' parabolas cross 1.3 eV up, which is the classical barrier to capture without light. Any error in HSE06's gap passes into these energies. Stiff modes rule the phonons' mean energy, so the Huang–Rhys factor is a lower bound. The hole is taken from its band's edge, though by this method it first traps itself in this crystal, by 1.53 eV, which would lower the zero-phonon line by as much. In our tests in GaN, this method's emission peaks were 0.15 to 0.9 eV too low.", "At a charge of −1 the extra electrons spread widely from each of the search's usual starting structures that settled in PBEsol, whose conduction band lies too low. So four distorted starting structures were relaxed again at a k-point where that band lies 0.91 eV higher. The lowest structure that kept those electrons localised was relaxed in r²SCAN at the usual k-point, and kept them there too.", "By this method an electron also traps itself in the perfect crystal, by 0.64 eV, so no more than the rest of its depth binds it to the defect.", "These numbers aren't settled, and are only for information. Counted from the valence-band top, the runs put the level (0/−1) at 6.59 eV.", "F₂ is taken as no richer than at 1000 K and 1 bar, and all else is at 0 K. With the Fermi level less than 4.93 eV above the valence-band top its energy is below zero, so it would form until it had pushed the Fermi level back.", "The charge 0 is stable by only 0.13 eV, which is within this method's error, so it may not be stable at all. Only the nearest neighbours are listed, so longer bonds may be left out. Where Y has a partly filled d shell, its levels are less sure, since r²SCAN misplaces such a shell. HSE06 often makes so wide a gap too narrow, by a few tenths of an eV or, in the widest, by over 2 eV, so levels may lie further from one edge or both than is given, and one just inside the true gap may be missed. The edges' error also passes into the formation energies of charged states, and of those with a shallow or localised carrier.", "Another form of this crystal is 2 meV per atom lower, so this one may be unstable to a distortion that this supercell can't hold."], "on_the_method": {"known_error": "Twenty donors' levels were 0.15 eV from measured ones on average, but the seven deeper than 0.1 eV were 0.4 off and the worst 1.4; formation energies were 0.5 eV off for Schottky and Frenkel pairs, nearly all in halides, and a like calculation of neutral oxygen vacancies was 0.8 eV off."}}, "run_times": {"this_property": ["Our DFT code, r²SCAN single point (12 atoms, 75 k-points): 8 s on 4 vCPUs (AMD EPYC).", "Our DFT code, HSE06 single point with band energies (12 atoms, 32 k-points, bands at 1 k-point): 25 s on 16 vCPUs (AMD EPYC).", "Our DFT code, r²SCAN single point with band energies (12 atoms, 128 k-points, bands at 4 k-points): 9 s on 4 vCPUs (AMD EPYC).", "Our DFT code, r²SCAN DFPT Γ-point phonons, permittivity and Born charges with their ground state (12 atoms, 75 k-points, further k-points of its own for the field's response): 16 s on 16 vCPUs (AMD EPYC).", "pydefect, finite-size charge corrections, 15 runs: 2 to 3 s each on 4 vCPUs (AMD EPYC), summing to 41 s.", "Its runs, timed or not, include those on the perfect crystal, and any on an element, but not those behind its hull of competing phases."]}}